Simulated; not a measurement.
{"formula": "CuGaO2", "space_group": "R-3m", "property": "the optical frequencies, with the atoms that move in each", "method": {"name": "lattice dynamics at Γ, starting from the crystal as relaxed in revPBE", "program": "our DFT code", "run_in": "revPBE", "as_run": ["Our DFT code calculated the vibrations at Γ by perturbation theory in revPBE, for the relaxed crystal."], "in_general": "The harmonic frequencies at the zone centre of the primitive cell are calculated in the ground state's own method and magnetic order, for a metal or an insulator. They leave out the longitudinal shift, anharmonicity and the rest of the zone, so they can't show that a crystal is stable. Against 15 or more crystals' measurements, r²SCAN's and HSE06's highest frequency was typically 2 or 3% off, more if soft. Our DFT code gives the force constants, or VASP the forces on displaced atoms, from which our own scripts take them. The scripts impose the crystal's symmetry and the acoustic sum rule, and find the modes."}, "notes": ["Our DFT code calculated the vibrations at Γ by perturbation theory in revPBE, for the relaxed crystal."], "structure": {"cell": {"a": 3.041, "c": 17.425}, "sites": [["Cu", "3a", 0, 0, 0], ["Ga", "3b", 0, 0, 0.5], ["O", "6c", 0, 0, 0.1081]], "relaxed_in": "revPBE", "starting_structure": "a calculated one from the Materials Project"}, "values": {"lowest_optical_vibration_at_Γ_in_cm⁻¹": 125, "highest_vibration_at_Γ_without_the_longitudinal_shift_in_cm⁻¹": 660}, "notes_on_the_results": {"notes": ["Optical vibrations at Γ in cm⁻¹, each with the element that has the largest share of its kinetic energy: 125 (×2, 60% Cu), 323 (52% Ga), 337 (×2, 100% O), 348 (×2, 77% O), 567 (80% O), 660 (100% O). In a polar crystal these are the transverse frequencies.", "Each element's frequency in cm⁻¹, if one of its atoms moved in every primitive cell, all in step, with the other atoms held, as a root mean square over sites and directions: Cu 198, Ga 213 and O 430. That leaves out the forces between an atom and its own copies, the nearest 3.0 Å away, so an atom that moved alone could be far faster. The root mean square of all the frequencies at Γ, with the three acoustic ones as zero, is 337 cm⁻¹."]}, "run_times": {"this_calculation": ["Our DFT code, revPBE DFPT Γ-point phonons with their ground state (4 atoms, 500 k-points): 38 s on 4 vCPUs (AMD EPYC)."]}}